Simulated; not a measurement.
{"series": "Responses to fields and strains: Fluorite oxides with 1 Y on cation sites and 1 Ta on cation sites, in a cell of 32 formula units, stress-free", "what_changes": "the host", "about": "These values are gathered from the members' own records, and the series may have further members that aren't given here. A pair of members is compared in the methods that have both. The methods disagree on it if two put it in opposite orders, each by more than any stated margin, and it's otherwise too close to tell if one is within that margin. Signs are counted likewise. A percentage is null where the mean size is within the margin. Agreement between methods doesn't show that they're right.", "quantities": [{"quantity": "the polar phase's mean static permittivity", "methods_and_checks": ["DFT, for one domain at 0 K, from structures that the learned potential PET-MAD proposed. Each functional has its own relaxations. Against measurements, the static permittivity of stress-free cells in r²SCAN+rVV10 had errors of −31 to +145% (8 values) in HfO2 and its alloys and −11 to +27% (6 values) in ZrO2 and its alloys."], "members": [{"member": "Hf0.5Zr0.5O2", "r²SCAN+rVV10": 23.1, "r²SCAN": 24.0, "PBEsol": 24.5, "LDA": 23.0, "HSE06": 23.0}, {"member": "HfO2", "r²SCAN+rVV10": 21.3, "r²SCAN": 22.0, "PBEsol": 22.6, "LDA": 21.4, "HSE06": 21.2}, {"member": "ZrO2", "r²SCAN+rVV10": 25.2, "r²SCAN": 26.1, "PBEsol": 26.5, "LDA": 24.7, "HSE06": 25.0}], "agreement": {"margin": 0.2, "all methods": {"on_each_member's_sign": {"agree": 3, "disagree": 0}, "on_each_pair's_order": {"agree": 3, "disagree": 0}}, "r²SCAN against r²SCAN+rVV10": {"on_each_member's_sign": {"agree": 3, "disagree": 0}, "on_each_pair's_order": {"agree": 3, "disagree": 0}, "mean_difference": 0.833, "mean_absolute_difference_as_percent_of_the_mean_size": 3.6, "mean_absolute_difference_in_changes_between_members_as_percent_of_their_mean_size": 5.1}, "PBEsol against r²SCAN+rVV10": {"on_each_member's_sign": {"agree": 3, "disagree": 0}, "on_each_pair's_order": {"agree": 3, "disagree": 0}, "mean_difference": 1.33, "mean_absolute_difference_as_percent_of_the_mean_size": 5.7, "mean_absolute_difference_in_changes_between_members_as_percent_of_their_mean_size": 2.6}, "LDA against r²SCAN+rVV10": {"on_each_member's_sign": {"agree": 3, "disagree": 0}, "on_each_pair's_order": {"agree": 3, "disagree": 0}, "mean_difference": -0.167, "mean_absolute_difference_as_percent_of_the_mean_size": 1.0, "mean_absolute_difference_in_changes_between_members_as_percent_of_their_mean_size": 15.4}, "HSE06 against r²SCAN+rVV10": {"on_each_member's_sign": {"agree": 3, "disagree": 0}, "on_each_pair's_order": {"agree": 3, "disagree": 0}, "mean_difference": -0.133, "mean_absolute_difference_as_percent_of_the_mean_size": 0.6, "mean_absolute_difference_in_changes_between_members_as_percent_of_their_mean_size": 2.6}}}, {"quantity": "the polar phase's e33, in C/m²", "methods_and_checks": ["DFT, for one domain at 0 K, from structures that the learned potential PET-MAD proposed. Each functional has its own relaxations. Signs are for an axis along the polarisation, as counted from the fluorite structure. This quantity wasn't checked against measurements in HfO2 or ZrO2."], "members": [{"member": "Hf0.5Zr0.5O2", "r²SCAN+rVV10": -1.55, "r²SCAN": -1.42, "PBEsol": -1.46, "LDA": -1.63, "HSE06": -1.38}, {"member": "HfO2", "r²SCAN+rVV10": -1.42, "r²SCAN": -1.31, "PBEsol": -1.35, "LDA": -1.49, "HSE06": -1.32}, {"member": "ZrO2", "r²SCAN+rVV10": -1.69, "r²SCAN": -1.52, "PBEsol": -1.58, "LDA": -1.79, "HSE06": -1.44}], "agreement": {"margin": 0.015, "all methods": {"on_each_member's_sign": {"agree": 3, "disagree": 0}, "on_each_pair's_order": {"agree": 3, "disagree": 0}}, "r²SCAN against r²SCAN+rVV10": {"on_each_member's_sign": {"agree": 3, "disagree": 0}, "on_each_pair's_order": {"agree": 3, "disagree": 0}, "mean_difference": 0.137, "mean_absolute_difference_as_percent_of_the_mean_size": 8.8, "mean_absolute_difference_in_changes_between_members_as_percent_of_their_mean_size": 22.2}, "PBEsol against r²SCAN+rVV10": {"on_each_member's_sign": {"agree": 3, "disagree": 0}, "on_each_pair's_order": {"agree": 3, "disagree": 0}, "mean_difference": 0.09, "mean_absolute_difference_as_percent_of_the_mean_size": 5.8, "mean_absolute_difference_in_changes_between_members_as_percent_of_their_mean_size": 14.8}, "LDA against r²SCAN+rVV10": {"on_each_member's_sign": {"agree": 3, "disagree": 0}, "on_each_pair's_order": {"agree": 3, "disagree": 0}, "mean_difference": -0.0833, "mean_absolute_difference_as_percent_of_the_mean_size": 5.4, "mean_absolute_difference_in_changes_between_members_as_percent_of_their_mean_size": 11.1}, "HSE06 against r²SCAN+rVV10": {"on_each_member's_sign": {"agree": 3, "disagree": 0}, "on_each_pair's_order": {"agree": 3, "disagree": 0}, "mean_difference": 0.173, "mean_absolute_difference_as_percent_of_the_mean_size": 11.2, "mean_absolute_difference_in_changes_between_members_as_percent_of_their_mean_size": 55.6}}}, {"quantity": "the polar phase's d33 with its plane clamped, in pm/V", "methods_and_checks": ["DFT, for one domain at 0 K, from structures that the learned potential PET-MAD proposed. Each functional has its own relaxations. Signs are for an axis along the polarisation, as counted from the fluorite structure. This quantity wasn't checked against measurements in HfO2 or ZrO2."], "members": [{"member": "Hf0.5Zr0.5O2", "r²SCAN+rVV10": -4.05, "r²SCAN": -3.66, "PBEsol": -3.95, "LDA": -4.29, "HSE06": -3.47}, {"member": "HfO2", "r²SCAN+rVV10": -3.56, "r²SCAN": -3.24, "PBEsol": -3.53, "LDA": -3.75, "HSE06": -3.24}, {"member": "ZrO2", "r²SCAN+rVV10": -4.58, "r²SCAN": -4.06, "PBEsol": -4.39, "LDA": -4.87, "HSE06": -3.69}], "agreement": {"margin": 0.05, "all methods": {"on_each_member's_sign": {"agree": 3, "disagree": 0}, "on_each_pair's_order": {"agree": 3, "disagree": 0}}, "r²SCAN against r²SCAN+rVV10": {"on_each_member's_sign": {"agree": 3, "disagree": 0}, "on_each_pair's_order": {"agree": 3, "disagree": 0}, "mean_difference": 0.41, "mean_absolute_difference_as_percent_of_the_mean_size": 10.1, "mean_absolute_difference_in_changes_between_members_as_percent_of_their_mean_size": 19.6}, "PBEsol against r²SCAN+rVV10": {"on_each_member's_sign": {"agree": 3, "disagree": 0}, "on_each_pair's_order": {"agree": 3, "disagree": 0}, "mean_difference": 0.107, "mean_absolute_difference_as_percent_of_the_mean_size": 2.6, "mean_absolute_difference_in_changes_between_members_as_percent_of_their_mean_size": 15.7}, "LDA against r²SCAN+rVV10": {"on_each_member's_sign": {"agree": 3, "disagree": 0}, "on_each_pair's_order": {"agree": 3, "disagree": 0}, "mean_difference": -0.24, "mean_absolute_difference_as_percent_of_the_mean_size": 5.9, "mean_absolute_difference_in_changes_between_members_as_percent_of_their_mean_size": 9.8}, "HSE06 against r²SCAN+rVV10": {"on_each_member's_sign": {"agree": 3, "disagree": 0}, "on_each_pair's_order": {"agree": 3, "disagree": 0}, "mean_difference": 0.597, "mean_absolute_difference_as_percent_of_the_mean_size": 14.7, "mean_absolute_difference_in_changes_between_members_as_percent_of_their_mean_size": 55.9}}}, {"quantity": "the tetragonal phase's mean static permittivity", "methods_and_checks": ["DFT, for one domain at 0 K, from structures that the learned potential PET-MAD proposed. Each functional has its own relaxations. Against measurements, the static permittivity of stress-free cells in r²SCAN+rVV10 had errors of −31 to +145% (8 values) in HfO2 and its alloys and −11 to +27% (6 values) in ZrO2 and its alloys."], "members": [{"member": "Hf0.5Zr0.5O2", "r²SCAN+rVV10": 92.1, "r²SCAN": 89.5, "PBEsol": 83.0, "LDA": 51.1, "HSE06": 71.3}, {"member": "HfO2", "note": "In r²SCAN and HSE06 the tetragonal cell has distorted with the cell's own period, and only 63 to 70% of the Hf and Zr that could have eight bonds keep them. That can halve its permittivity. The other methods are in a less distorted form. In r²SCAN+rVV10 the tetragonal cell would deform if it were wholly free, so its permittivity is only that of a held cell. The other methods weren't tested for that.", "PBEsol": 88.6, "LDA": 61.0, "HSE06": 58.5}, {"member": "ZrO2", "r²SCAN+rVV10": 56.3, "r²SCAN": 94.0, "PBEsol": 58.8, "LDA": 42.0, "HSE06": 62.9}]}, {"quantity": "the monoclinic phase's mean static permittivity", "methods_and_checks": ["DFT, for one domain at 0 K, from structures that the learned potential PET-MAD proposed. Each functional has its own relaxations. Against measurements, the static permittivity of stress-free cells in r²SCAN+rVV10 had errors of −31 to +145% (8 values) in HfO2 and its alloys and −11 to +27% (6 values) in ZrO2 and its alloys."], "members": [{"member": "Hf0.5Zr0.5O2", "r²SCAN+rVV10": 18.7, "r²SCAN": 19.1, "PBEsol": 19.6, "LDA": 18.7, "HSE06": 18.3}, {"member": "HfO2", "r²SCAN+rVV10": 17.6, "r²SCAN": 17.9, "PBEsol": 18.5, "LDA": 17.7, "HSE06": 17.2}, {"member": "ZrO2", "r²SCAN+rVV10": 20.0, "r²SCAN": 20.3, "PBEsol": 20.8, "LDA": 19.6, "HSE06": 19.4}], "agreement": {"margin": 0.2, "all methods": {"on_each_member's_sign": {"agree": 3, "disagree": 0}, "on_each_pair's_order": {"agree": 3, "disagree": 0}}, "r²SCAN against r²SCAN+rVV10": {"on_each_member's_sign": {"agree": 3, "disagree": 0}, "on_each_pair's_order": {"agree": 3, "disagree": 0}, "mean_difference": 0.333, "mean_absolute_difference_as_percent_of_the_mean_size": 1.8, "mean_absolute_difference_in_changes_between_members_as_percent_of_their_mean_size": 4.2}, "PBEsol against r²SCAN+rVV10": {"on_each_member's_sign": {"agree": 3, "disagree": 0}, "on_each_pair's_order": {"agree": 3, "disagree": 0}, "mean_difference": 0.867, "mean_absolute_difference_as_percent_of_the_mean_size": 4.6, "mean_absolute_difference_in_changes_between_members_as_percent_of_their_mean_size": 4.2}, "LDA against r²SCAN+rVV10": {"on_each_member's_sign": {"agree": 3, "disagree": 0}, "on_each_pair's_order": {"agree": 3, "disagree": 0}, "mean_difference": -0.1, "mean_absolute_difference_as_percent_of_the_mean_size": 0.9, "mean_absolute_difference_in_changes_between_members_as_percent_of_their_mean_size": 20.8}, "HSE06 against r²SCAN+rVV10": {"on_each_member's_sign": {"agree": 3, "disagree": 0}, "on_each_pair's_order": {"agree": 3, "disagree": 0}, "mean_difference": -0.467, "mean_absolute_difference_as_percent_of_the_mean_size": 2.5, "mean_absolute_difference_in_changes_between_members_as_percent_of_their_mean_size": 8.3}}}]}